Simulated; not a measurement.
{"formula": "La3Ru4Sn13", "space_group": "Pm-3n", "property": "Bader charges", "method": {"name": "r²SCAN, with Bader's analysis of the density", "program": "our DFT code", "known_error": "In our tests on over 100 crystals, our DFT code's and VASP's mean charges of an element differed by 0.01 e in the median, and by about 0.3 e at most, in perchlorates, where our DFT code's match a calculation with all the electrons."}, "notes": ["Sites are numbered by element in the order of the structure's list, and are given only where an element's atoms differ by 0.05 e or more.", "A Bader charge is not an oxidation state: in a salt it's usually smaller, and in an alloy it also counts how the atoms share the space.", "Our own script averages the atoms' charges, and gives any maximum of the density on a bond between two like atoms of a non-metal or metalloid to those atoms.", "Electrons between the atoms, as in an electride, count as an atom's unless the density has a maximum there.", "The values leave out spin–orbit coupling."], "values": {"mean_charges_e": {"La": 1.49, "Ru": -0.95, "Sn": -0.05}, "charges_of_unlike_sites_e": {"Sn1": -0.22, "Sn2": -0.04}, "mean_basin_volumes_Å3": {"La": 22.6, "Ru": 20.9, "Sn": 24.9}}, "structure": {"cell": {"a": 9.832}, "sites": [["La", "6c", 0.25, 0, 0.5], ["Ru", "8e", 0.25, 0.25, 0.25], ["Sn", "2a", 0, 0, 0], ["Sn", "24k", 0, 0.1546, 0.2987]], "relaxed_in": "r²SCAN", "starting_structure": "a calculated one from the Materials Project"}, "ground_state": {"method": "r²SCAN", "program": "our DFT code", "energy_above_hull_meV_per_atom": 0, "magnetic_order": "none"}, "run_times": {"this_property": ["Our DFT code, r²SCAN single point with Bader charges (40 atoms, 5×5×5 k-mesh): 51 s on 16 vCPUs (AMD EPYC)."]}}